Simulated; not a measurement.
{"formula": "Cs2TlCl3", "space_group": "R-3c", "property": "orbital make-up of the electronic states", "method": {"name": "r²SCAN+rVV10, with Löwdin's projections of the states", "program": "our DFT code", "known_error": "In our tests on 61 crystals, our DFT code and VASP agreed within 0.05 eV on a centre and 1 point on a share nine times in ten, but another choice of orbitals often changes a share by 10 to 60% of itself, and typically moves a centre by 0.1 eV, or by 0.3 for an early metal's d and 0.7 for a metal's p."}, "notes": ["Our DFT code projects the states on free atoms' orbitals, made orthogonal by Löwdin's method, and our own script averages over energy, so counts and shares are approximate.", "A shell's centre is the mean energy of the middle 80% of its filled states, over all its element's atoms, and its marks are the means around their 10% and 90% points. Its count includes its share of the bonds, so a formally empty shell has one too.", "Energies are from the valence-band top, and states are counted down to −17 eV. A shell may have gaps between its marks, so its centre is a mean and needn't be a level. Weight in a distant band can pull a mark far out, and the centre too.", "The shares of the highest filled and the lowest empty state are means over any states that are degenerate with them. Those within 0.3 eV can differ, since a flatter band nearby can outweigh that state.", "The rest of the states lies in shells that aren't named, such as most elements' outer s, or in no orbital, as between the atoms. Most metals' empty p shells aren't projected on, so their neighbours' counts and shares take in part of that weight.", "The empty d shell of Cs isn't projected on, so the other atoms' shares take in part of that weight.", "These states are calculated without spin–orbit coupling, which would split Cs 5p and Tl 6p.", "The remaining notes are on the crystal's structure and ground state.", "Without spin–orbit coupling, the gap in r²SCAN+rVV10 of a halide of Tl or Pb is typically about 10% too narrow.", "With spin–orbit coupling a gap in r²SCAN+rVV10 is usually too narrow, so it needn't be nearer the real one than the gap without."], "values": {"filled_shells": {"Cs 5p": {"electrons_per_atom": 6.0, "centre_eV": -7.0, "lower_mark_eV": -7.3, "upper_mark_eV": -6.6}, "Tl 6s": {"electrons_per_atom": 1.9, "centre_eV": -3.57, "lower_mark_eV": -4.4, "upper_mark_eV": -0.5}, "Tl 6p": {"electrons_per_atom": 0.7, "centre_eV": null, "lower_mark_eV": null, "upper_mark_eV": -1.4}, "Cl 3p": {"electrons_per_atom": 5.7, "centre_eV": -1.53, "lower_mark_eV": -2.3, "upper_mark_eV": -1.0}}, "shares_within_0.3_eV_of_the_valence_band_top_percent": {"Cl 3p": 68, "Tl 6s": 29, "Tl 6p": 1, "the rest": 1}, "shares_within_0.3_eV_of_the_conduction_band_bottom_percent": {"Tl 6p": 76, "Cl 3p": 4, "the rest": 20}, "shares_of_the_highest_filled_state_percent": {"Cl 3p": 69, "Tl 6s": 30, "the rest": 1}, "shares_of_the_lowest_empty_state_percent": {"Tl 6p": 73, "Cl 3p": 3, "the rest": 24}}, "structure": {"cell": {"a": 7.936, "c": 24.843}, "sites": [["Cs", "12c", 0, 0, 0.1715], ["Tl", "6b", 0, 0, 0], ["Cl", "18e", 0.3614, 0, 0.25]], "relaxed_in": "r²SCAN+rVV10", "starting_structure": "a calculated one from the Alexandria database"}, "ground_state": {"method": "r²SCAN+rVV10", "program": "our DFT code", "energy_above_hull_meV_per_atom": 70, "magnetic_order": "none"}, "notes_on_the_results": {"notes": ["Part of Tl 6p lies far down, among the s bands, which pull its lower mark down to −13.8 eV, and can pull its centre too, which comes out at −3.89 eV, so neither is given as a value.", "The highest energy at which Cs 5p holds most of the states is −6.61 eV, and the next band begins 1.95 eV above that."]}, "run_times": {"this_property": ["Our DFT code, r²SCAN+rVV10 single point with density of states (12 atoms, 4×4×4 k-mesh, 9×9×9 k-mesh for the density of states): 13 s on 16 vCPUs (AMD EPYC)."]}}